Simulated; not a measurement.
{"formula": "BiNbO4", "space_group": "C2/c", "property": "lattice thermal conductivity", "of": {"temperature_K": 600}, "method": {"name": "the phonons' Boltzmann equation with three-phonon, four-phonon and isotope scattering, and wave-like tunnelling between branches, on forces from r²SCAN", "program": "The DFT code, phono3py 4.13 and FourPhonon 1.3, with our own scripts for the force constants", "known_error": "In our tests near 300 K, some in PBEsol, crystals that were too anharmonic for this method or had imaginary modes came out at 0.3 to 4 times the measured value."}, "notes": ["The crystal is taken as perfectly ordered, and any mixing of its elements on one kind of site, as in a solid solution, would usually lower the conductivity, and greatly if their masses differ widely.", "Wavevectors q are in the reciprocal axes of the conventional cell.", "The vibrations are calculated without spin–orbit coupling, which can shift them with such heavy atoms.", "The remaining notes are on the crystal's structure and ground state.", "With spin–orbit coupling a gap in r²SCAN is usually too narrow, so it needn't be nearer the real one than the gap without."], "caution": "Some of these results are doubtful; see the notes after them.", "values": {"conductivity_W_per_m_K": null}, "structure": {"cell": {"a": 7.176, "b": 11.265, "c": 5.112, "beta": 130.09}, "sites": [["Bi", "4e", 0, 0.134, 0.25], ["Nb", "4e", 0, 0.6002, 0.25], ["O", "8f", 0.1527, 0.2927, 0.6609], ["O", "8f", 0.2323, 0.4678, 0.1996]], "relaxed_in": "r²SCAN", "starting_structure": "a calculated one from the Alexandria database"}, "ground_state": {"method": "r²SCAN", "program": "dft", "energy_above_hull_meV_per_atom": 18, "magnetic_order": "none"}, "notes_on_the_results": {"notes": ["The conductivity isn't settled, since at 600 K the calculated widths of its phonons are on average 15.1% of their frequencies, counting none as over 100%, and we trust this perturbation theory only up to 8%. The fitted force constants give no imaginary phonon.", "The solution itself came to 1.35 W/(m K), as a mean over directions. That and the figures below may be far off, and count as no values. In our tests, crystals that were too anharmonic mostly came out at 0.4 to 0.9 times their measured conductivities, but CuI at 4 times. The force constants were fitted to the forces in 118 randomly displaced supercells, with Born charges found by perturbation theory with r²SCAN.", "By direction, the solution came to 1.40 W/(m K) along a, 1.25 along b and 1.50 along c, and its principal values are 1.25, 1.29 and 1.50. The lowest lies along b.", "The heat capacity is 2.94 MJ/(m³ K). In displacements as large as classical thermal motion's, the cubic forces are 20% of the harmonic ones. The strongest bonds set that figure, which says little of a loosely held atom. Over all the modes, most of which carry little heat, the phonons' widths are on average 15.1% of their frequencies. Four-phonon collisions make 25% of the scattering of those that carry the heat.", "Half of the heat is carried by phonons below 142 cm⁻¹, and nine tenths below 573, in a spectrum that reaches 785. Half is carried by free paths of over 0.41 nm, in modes that hold 9.6% of the heat capacity. Half is carried by phonons that are faster than 2.2 km/s, and half by those that live longer than 0.20 ps. These medians follow whichever modes still carry the heat, so more scattering can raise them.", "By frequency, in steps of 100 cm⁻¹ from zero, the shares of the heat are 45, 13, 12, 13, 4, 5 and 4%, with 4% above 700. By branch, counted from the lowest at each wavevector, the first 6 carry 12, 15, 10, 2, 3 and 4%, and the other 30 together 55%.", "These are the 8 modes with the largest shares of the heat on this mesh of 770 wavevectors, each with its number of equivalent wavevectors, its frequency, speed and lifetime, and their joint share: branch 3 at q = (0, 1/5, 0), ×2, 31 cm⁻¹, 5.0 km/s, 3.9 ps, 2.0%; branch 3 at q = (0, 0, 1/11), ×2, 43 cm⁻¹, 5.2 km/s, 2.2 ps, 1.5%; branch 3 at q = (1/7, 0, 0), ×2, 47 cm⁻¹, 5.0 km/s, 2.2 ps, 1.4%; branch 2 at q = (0, 1/5, 0), ×2, 18 cm⁻¹, 2.9 km/s, 8.3 ps, 1.4%; branch 2 at q = (0, 1/5, 1/11), ×4, 27 cm⁻¹, 2.5 km/s, 4.8 ps, 1.3%; branch 1 at q = (0, 0, 1/11), ×2, 17 cm⁻¹, 2.7 km/s, 6.4 ps, 1.2%; branch 2 at q = (1/7, 1/5, 0), ×4, 30 cm⁻¹, 2.9 km/s, 3.4 ps, 1.2%; branch 2 at q = (1/7, 0, −1/11), ×2, 21 cm⁻¹, 3.2 km/s, 4.9 ps, 1.2%. The modes nearest Γ also stand for the longer waves that the mesh misses, so their shares, and those of the lowest frequencies, depend on the mesh. The four-phonon rates are sampled at random, so the lifetime and share of a mode that is scattered mostly that way can be far off.", "It would be 14% higher without four-phonon scattering, the same with one isotope of each element, and the same by relaxation times, which treat every collision as resisting the flow. Tunnelling between modes gives 62% of it, or 0.83 W/(m K), which is left out of the shares of the heat above. Our own correction for the longest sound waves, which phono3py's mesh samples poorly, gives 3% of the conductivity. In grains of 100 nm, whose walls scatter every phonon, it is 1.33 W/(m K), or 99% as much. That includes 0.83 W/(m K) of tunnelling, which was calculated again with the walls' scattering added to the modes' widths. Of the heat in those grains, tunnelling aside, half is carried below 156 cm⁻¹ and nine tenths below 577, and the lowest three branches carry 34%. With tunnelling, the conductivity within such a grain is 1.38 W/(m K) along a, 1.23 along b and 1.48 along c. Tunnelling isn't calculated again for the mean values without four-phonon scattering and with one isotope of each element, but is held at 0.83 W/(m K).", "By the fitted force constants, the lowest optical mode at Γ is 70 cm⁻¹, moving the atoms mostly along a, with 89% of its kinetic energy on Bi; and the lowest mode of the waves that double the cell, at q = (1, 0, 1/2), is 46 cm⁻¹, with 91% of its kinetic energy on Bi. A mode can be low because its atoms are heavy, so these shares needn't show which atom is held most loosely.", "At 600 K its phonons are strongly damped. Heat then also shifts their frequencies, which is left out, and can change the value by a third or more.", "A separate calculation of its harmonic spectrum, by frozen waves, found no imaginary mode at its own wavevectors.", "The remaining notes are on the crystal's structure and ground state.", "The crystal lies 18 meV per atom above another structure of this formula, a measured one (COD 1532718) in space group Pnna.", "Without spin–orbit coupling, a wide gap in r²SCAN of an oxide of Bi is typically within about 10% of the measured edge of absorption."]}, "run_times": {"this_property": ["Drawing of randomly displaced supercells: 2 s on 4 vCPUs (AMD EPYC).", "r²SCAN single point, 94 runs: from 7 s (36 atoms, 4 k-points) to 25 s (48 atoms, 2×2×2 k-mesh) on 4 vCPUs (AMD EPYC), summing to 26 min.", "r²SCAN single point, 28 runs: from 8 s (60 atoms, 2×2×2 k-mesh) to 16 s (60 atoms, 12 k-points) on 16 vCPUs (AMD EPYC), summing to 4.8 min.", "r²SCAN DFPT permittivity and Born charges with their ground state (12 atoms, 60 k-points, further k-points of its own for the field's response): 23 s on 16 vCPUs (AMD EPYC).", "phono3py and FourPhonon, phonon Boltzmann transport with three-phonon scattering and randomly sampled four-phonon processes, after a fit of force constants to given forces (12 atoms, 770 three-phonon q-points): 5.6 min on 16 vCPUs (AMD EPYC).", "Together these used 4.6 vCPU-hours."]}}